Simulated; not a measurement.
{"series": "Ions by the loss of X from P(OiPr)X2, in the gas", "what_changes": "the ligand X", "about": "These values are gathered from the members' own records, and the series may have further members that aren't given here. A pair of members is compared in the methods that have both. The methods disagree on it if two put it in opposite orders, each by more than any stated margin, and it's otherwise too close to tell if one is within that margin. Signs are counted likewise. A percentage is null where the mean size is within the margin. Agreement between methods doesn't show that they're right.", "quantities": [{"quantity": "the threshold at 0 K of dissociative attachment, with the electron on what is lost, in eV", "methods_and_checks": ["A threshold is the least energy that an electron has to bring for the parts at rest, with no barrier or resonance calculated, and a negative one means that the step gives out energy. Single points in PySCF, in a triple-zeta basis with diffuse functions (quadruple zeta for CCSD(T)), on ωB97X-D3(BJ) structures, with a shared spin–orbit shift and, unless the value is vertical, zero-point energy. A member may never have been made. Each ion has the lowest form that any start reached. Other isomers weren't searched for, and may lie lower. Thresholds of attachment aren't checked against measurements."], "members": [{"member": "e⁻ + PH2(OiPr) → PH(OiPr) + H⁻ (X = H)", "ωB97M-V": 2.51, "PBE0-D3(BJ)": 2.54, "r²SCAN-D4": 2.43, "B2GP-PLYP-D3(BJ)": 2.66, "CCSD(T)": 2.54}, {"member": "e⁻ + PMe2(OiPr) → PMe(OiPr) + CH3⁻ (X = Me)", "ωB97M-V": 3.0, "PBE0-D3(BJ)": 2.99, "r²SCAN-D4": 2.86, "B2GP-PLYP-D3(BJ)": 2.96, "CCSD(T)": 2.96}, {"member": "e⁻ + PCl2(OiPr) → PCl(OiPr) + Cl⁻ (X = Cl)", "ωB97M-V": 0.05, "PBE0-D3(BJ)": 0.02, "r²SCAN-D4": -0.03, "B2GP-PLYP-D3(BJ)": -0.01, "CCSD(T)": 0.03}], "agreement": {"margin": 0.05, "all methods": {"on_each_member's_sign": {"agree": 2, "disagree": 0, "too_close_to_tell": 1}, "on_each_pair's_order": {"agree": 3, "disagree": 0}}, "PBE0-D3(BJ) against ωB97M-V": {"on_each_member's_sign": {"agree": 2, "disagree": 0, "too_close_to_tell": 1}, "on_each_pair's_order": {"agree": 3, "disagree": 0}, "mean_difference": -0.00333, "mean_absolute_difference_as_percent_of_the_mean_size": 1.3, "mean_absolute_difference_in_changes_between_members_as_percent_of_their_mean_size": 2.0}, "r²SCAN-D4 against ωB97M-V": {"on_each_member's_sign": {"agree": 2, "disagree": 0, "too_close_to_tell": 1}, "on_each_pair's_order": {"agree": 3, "disagree": 0}, "mean_difference": -0.1, "mean_absolute_difference_as_percent_of_the_mean_size": 5.4, "mean_absolute_difference_in_changes_between_members_as_percent_of_their_mean_size": 2.0}, "B2GP-PLYP-D3(BJ) against ωB97M-V": {"on_each_member's_sign": {"agree": 2, "disagree": 0, "too_close_to_tell": 1}, "on_each_pair's_order": {"agree": 3, "disagree": 0}, "mean_difference": 0.0167, "mean_absolute_difference_as_percent_of_the_mean_size": 4.5, "mean_absolute_difference_in_changes_between_members_as_percent_of_their_mean_size": 7.1}, "CCSD(T) against ωB97M-V": {"on_each_member's_sign": {"agree": 2, "disagree": 0, "too_close_to_tell": 1}, "on_each_pair's_order": {"agree": 3, "disagree": 0}, "mean_difference": -0.01, "mean_absolute_difference_as_percent_of_the_mean_size": 1.6, "mean_absolute_difference_in_changes_between_members_as_percent_of_their_mean_size": 2.4}}}, {"quantity": "the threshold at 0 K of dissociative ionisation, in eV", "methods_and_checks": ["A threshold is the least energy that an electron has to bring for the parts at rest, with no barrier or resonance calculated, and a negative one means that the step gives out energy. Single points in PySCF, in a triple-zeta basis with diffuse functions (quadruple zeta for CCSD(T)), on ωB97X-D3(BJ) structures, with a shared spin–orbit shift and, unless the value is vertical, zero-point energy. A member may never have been made. Each ion has the lowest form that any start reached. Other isomers weren't searched for, and may lie lower. The check that follows covers only the members that are marked as within it. On 16 measured thresholds of dissociative ionisation (of halomethanes, three hydrides and three carbonyls), ωB97M-V is off by a mean of 0.25 eV (2.1%), which passes the limit of 3% that was set beforehand, as do its trends."], "members": [{"member": "e⁻ + PH2(OiPr) → PH(OiPr)⁺ + H + 2 e⁻ (X = H)", "ωB97M-V": 10.74, "PBE0-D3(BJ)": 10.8, "r²SCAN-D4": 10.81, "B2GP-PLYP-D3(BJ)": 10.68, "CCSD(T)": 10.8}, {"member": "e⁻ + PMe2(OiPr) → PMe(OiPr)⁺ + CH3 + 2 e⁻ (X = Me)", "ωB97M-V": 9.85, "PBE0-D3(BJ)": 9.91, "r²SCAN-D4": 9.72, "B2GP-PLYP-D3(BJ)": 9.79, "CCSD(T)": 9.92}, {"member": "e⁻ + PCl2(OiPr) → PCl(OiPr)⁺ + Cl + 2 e⁻ (X = Cl)", "ωB97M-V": 10.76, "PBE0-D3(BJ)": 10.85, "r²SCAN-D4": 10.82, "B2GP-PLYP-D3(BJ)": 10.67, "CCSD(T)": 10.75}], "agreement": {"margin": 0.05, "all methods": {"on_each_member's_sign": {"agree": 3, "disagree": 0}, "on_each_pair's_order": {"agree": 2, "disagree": 0, "too_close_to_tell": 1}}, "PBE0-D3(BJ) against ωB97M-V": {"on_each_member's_sign": {"agree": 3, "disagree": 0}, "on_each_pair's_order": {"agree": 2, "disagree": 0, "too_close_to_tell": 1}, "mean_difference": 0.07, "mean_absolute_difference_as_percent_of_the_mean_size": 0.7, "mean_absolute_difference_in_changes_between_members_as_percent_of_their_mean_size": 3.3}, "r²SCAN-D4 against ωB97M-V": {"on_each_member's_sign": {"agree": 3, "disagree": 0}, "on_each_pair's_order": {"agree": 2, "disagree": 0, "too_close_to_tell": 1}, "mean_difference": 0.0, "mean_absolute_difference_as_percent_of_the_mean_size": 0.8, "mean_absolute_difference_in_changes_between_members_as_percent_of_their_mean_size": 22.0}, "B2GP-PLYP-D3(BJ) against ωB97M-V": {"on_each_member's_sign": {"agree": 3, "disagree": 0}, "on_each_pair's_order": {"agree": 2, "disagree": 0, "too_close_to_tell": 1}, "mean_difference": -0.07, "mean_absolute_difference_as_percent_of_the_mean_size": 0.7, "mean_absolute_difference_in_changes_between_members_as_percent_of_their_mean_size": 3.3}, "CCSD(T) against ωB97M-V": {"on_each_member's_sign": {"agree": 3, "disagree": 0}, "on_each_pair's_order": {"agree": 2, "disagree": 0, "too_close_to_tell": 1}, "mean_difference": 0.04, "mean_absolute_difference_as_percent_of_the_mean_size": 0.4, "mean_absolute_difference_in_changes_between_members_as_percent_of_their_mean_size": 8.8}}}, {"quantity": "the threshold at 0 K of dissociative attachment, with the electron on what remains, in eV", "methods_and_checks": ["A threshold is the least energy that an electron has to bring for the parts at rest, with no barrier or resonance calculated, and a negative one means that the step gives out energy. Single points in PySCF, in a triple-zeta basis with diffuse functions (quadruple zeta for CCSD(T)), on ωB97X-D3(BJ) structures, with a shared spin–orbit shift and, unless the value is vertical, zero-point energy. A member may never have been made. Each ion has the lowest form that any start reached. Other isomers weren't searched for, and may lie lower. Thresholds of attachment aren't checked against measurements."], "members": [{"member": "e⁻ + PH2(OiPr) → PH(OiPr)⁻ + H (X = H)", "ωB97M-V": 2.43, "PBE0-D3(BJ)": 2.39, "r²SCAN-D4": 2.39, "B2GP-PLYP-D3(BJ)": 2.44, "CCSD(T)": 2.41}, {"member": "e⁻ + PMe2(OiPr) → PMe(OiPr)⁻ + CH3 (X = Me)", "ωB97M-V": 2.54, "PBE0-D3(BJ)": 2.53, "r²SCAN-D4": 2.36, "B2GP-PLYP-D3(BJ)": 2.51, "CCSD(T)": 2.47}, {"member": "e⁻ + PCl2(OiPr) → PCl(OiPr)⁻ + Cl (X = Cl)", "ωB97M-V": 2.53, "PBE0-D3(BJ)": 2.58, "r²SCAN-D4": 2.61, "B2GP-PLYP-D3(BJ)": 2.5, "CCSD(T)": 2.43}], "agreement": {"margin": 0.05, "all methods": {"on_each_member's_sign": {"agree": 3, "disagree": 0}, "on_each_pair's_order": {"agree": 0, "disagree": 0, "too_close_to_tell": 3}}, "PBE0-D3(BJ) against ωB97M-V": {"on_each_member's_sign": {"agree": 3, "disagree": 0}, "on_each_pair's_order": {"agree": 2, "disagree": 0, "too_close_to_tell": 1}, "mean_difference": 0.0, "mean_absolute_difference_as_percent_of_the_mean_size": 1.3, "mean_absolute_difference_in_changes_between_members_as_percent_of_their_mean_size": 81.8}, "r²SCAN-D4 against ωB97M-V": {"on_each_member's_sign": {"agree": 3, "disagree": 0}, "on_each_pair's_order": {"agree": 1, "disagree": 0, "too_close_to_tell": 2}, "mean_difference": -0.0467, "mean_absolute_difference_as_percent_of_the_mean_size": 4.0, "mean_absolute_difference_in_changes_between_members_as_percent_of_their_mean_size": 236.4}, "B2GP-PLYP-D3(BJ) against ωB97M-V": {"on_each_member's_sign": {"agree": 3, "disagree": 0}, "on_each_pair's_order": {"agree": 2, "disagree": 0, "too_close_to_tell": 1}, "mean_difference": -0.0167, "mean_absolute_difference_as_percent_of_the_mean_size": 0.9, "mean_absolute_difference_in_changes_between_members_as_percent_of_their_mean_size": 36.4}, "CCSD(T) against ωB97M-V": {"on_each_member's_sign": {"agree": 3, "disagree": 0}, "on_each_pair's_order": {"agree": 1, "disagree": 0, "too_close_to_tell": 2}, "mean_difference": -0.0633, "mean_absolute_difference_as_percent_of_the_mean_size": 2.5, "mean_absolute_difference_in_changes_between_members_as_percent_of_their_mean_size": 72.7}}}]}